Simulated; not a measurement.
{"formula": "CuAlIBr3", "space_group": "P1", "property": "band gap", "method": {"name": "HSE06, without phonons or spin–orbit coupling, but for the values that name the coupling", "program": "dft"}, "notes": ["The change that spin–orbit coupling makes to the gap is from HSE06 made self-consistent with it.", "Coordinates of k are in the reciprocal axes of the conventional cell.", "The remaining notes are on the crystal's structure and ground state.", "r²SCAN binds monovalent Cu in halides too weakly against divalent Cu and the metal, by 0.3 to 0.5 eV for each Cu atom in our tests against measurement. So it makes the real CuCl, CuBr and CuI unstable, and halides with less Cu too stable."], "structure": {"cell": {"a": 5.727, "b": 5.812, "c": 6.66, "alpha": 66.14, "beta": 65.25, "gamma": 90.65}, "sites": [["Cu", "1a", 0, 0, 0], ["Al", "1a", 0.7403, 0.237, 0.5049], ["I", "1a", 0.1366, 0.6127, 0.2474], ["Br", "1a", 0.3891, 0.3584, 0.7485], ["Br", "1a", 0.6254, 0.128, 0.2536], ["Br", "1a", 0.8574, 0.8877, 0.7436]], "relaxed_in": "r²SCAN+rVV10", "starting_structure": "a calculated one from the Open Quantum Materials Database"}, "values": {"band_gap_eV": 4.07, "gap_type": "indirect, but nearly direct", "valence_top_at": "zone-boundary point k = (0.5, 0.5, 0.5)", "conduction_bottom_at": "Γ", "least_direct_gap_eV": 4.09, "least_direct_gap_at": "Γ", "band_gap_with_spin_orbit_eV": 3.99, "gap_type_with_spin_orbit": "direct, or nearly so", "least_direct_gap_with_spin_orbit_eV": 3.99}, "ground_state": {"method": "r²SCAN+rVV10", "program": "dft", "energy_above_hull_meV_per_atom": 35, "band_gap_eV": 2.94, "band_gap_with_spin_orbit_eV": 2.91, "magnetic_order": "none"}, "notes_on_the_results": {"on_the_method": {"known_error": "In our tests on ten ionic halides to which it gave 4 to 6 eV, HSE06 was 1.1 to 2.6 eV narrower than the measured band gap."}}, "run_times": {"this_property": ["HSE06 single point with band energies, 2 runs (6 atoms, bands at 1 k-point): 11 s (3×3×3 k-mesh) and 21 s (4×4×4 k-mesh) on 16 vCPUs (Intel Xeon).", "HSE06+SOC single point with band energies (6 atoms, 3×3×3 k-mesh, bands at 1 k-point): 51 s on 16 vCPUs (Intel Xeon).", "Together these used 22 vCPU-minutes."]}}